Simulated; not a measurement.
{"subject": "Diffusion of Cu along the Σ13 (510)[001] symmetric tilt boundary of Mo (bcc)", "series": ["Solutes and the host's own atoms diffusing along the Σ13 (510)[001] symmetric tilt boundary of Mo (bcc), in which the moving element changes", "Diffusion of Cu along grain boundaries of Mo (bcc), in which the boundary changes", "Diffusion of Cu along the Σ13 (510)[001] symmetric tilt boundary of metals, in which the host changes"], "method": "Plane-wave PAW r²SCAN, at a cutoff of 450 eV, with no spin–orbit coupling, zero-point energy, tunnelling or entropy. The periodic cell has 126 sites and one defect, 9.3 Å from its images. Its size is fixed, as are the atoms at its second boundary, 13.2 Å away. The perfect crystal's cell has 128 sites, and meshes that are about as dense. A learned potential proposed the defect's forms and the hops between them, some of several atoms at once, within about 4.5 Å of the boundary. An optimiser of ours then relaxed on r²SCAN's forces the forms that might be lowest, and the forms and saddles of the lowest routes, aiming at 0.03 eV/Å, on 6 k-points and with a Gaussian smearing of 0.25 eV. Those runs had no spin. For some lesser hop it found only a path that stays under the route's top, and no saddle. Hops in which atoms pass from site to site in a ring round the cell were left out. Each relaxed hop was traced from end to end, in steps that move no atom by more than about 1 Å, so a short one may have no points but its ends and its top. No frequencies were calculated. Each energy is a single point on 30 k-points, with a search for lower electronic states, extrapolated from a smearing of 0.15 eV. There the program solves a few k-points and interpolates to the rest, and the search's trials take a coarser mesh. The other methods are such single points on r²SCAN's deciding structures, on 30 k-points, scaled to their own volume of Mo: PBEsol (360 eV, lengths × 0.9932) and RPBE (360 eV, lengths × 1.008). Lengths, charges and moments are r²SCAN's. A route is a chain of hops that carries Cu on without end, at least partly along the named direction, and its migration barrier is its highest point over that defect's lowest form. A guest and its vacancy or extra atom travel together, within about half the cell's width, so routes on which they part are left out. Each activation energy counts from the lowest state in its own cell, so where the boundary binds the mover it can have a higher one than the crystal and still carry more. An activation energy adds the cost of forming that defect from the lowest state of Cu in the same cell, with the host's atoms taken from or given to the perfect crystal.", "known_errors": "In random cases without a gap, a second search, twice as hard and on another potential, changed the easiest direction's value by 0.03 eV on average (2% of the mean value), and by over 0.1 eV in 4 of 32, and the other direction's by 0.02 eV on average (1% of the mean value), and by over 0.1 eV in 3 of 32. In tests, mostly of metals' grain boundaries, a new search in a cell of about twice the area changed the easiest direction's value by 0.15 eV on average (8% of the mean value), and by over 0.1 eV in 7 of 12, and the other direction's by 0.13 eV on average (6% of the mean value), and by over 0.1 eV in 3 of 11. One ordered boundary or interface at 0 K isn't a real one, which is more disordered and has many routes.", "lab_check": "This sort missed its lab check, of activation energies in metals. Differences between guests in one metal were off by 0.41 eV, or 148% of their measured size. Differences between metals' self-diffusion were off by 0.50 eV, or 54% of their measured size. Most guests' measurements are of the triple product, which includes segregation, and were compared with the route's top over the guest in the perfect crystal. The median of three of our higher-energy boundaries stood for a polycrystal. Each was taken in its easiest direction, though a real polycrystal needs the harder ones too.", "clean_boundary": {"method": "r²SCAN", "crystal": "bcc", "sigma": 13, "disorientation_deg": 22.62, "energy_J_m2": 1.951, "excess_volume_A": 0.21, "work_of_separation_J_m2": 4.9, "roomiest_hole_radius_A": 2.31, "roomiest_hole_radius_in_the_bulk_A": 1.76, "repeat_in_coincidence_cells": 1, "found_by": "A search of 3,068 trials on interatomic potentials, ranked by the learned PET-MAD, varied the grains' slide, the boundary's number of atoms and its repeat, at the crystal's composition. r²SCAN relaxed the lowest candidates, and this is the lowest of those that ended soundly, or the simplest that ties with it."}, "doubts": ["Some of these results are doubtful; see the notes after them."], "in_the_perfect_crystal": [{"defect": "Cu on a site", "searched": {"PET-MAD": {"starts": 5, "forms": 1}, "r²SCAN": {"forms": 1}}, "forms": [{"form": "A", "Cu": {"neighbours_A": {"Mo": [2.74, 2.74, 2.75, 2.75, 2.75, 2.75, 2.75, 2.75, 3.1, 3.1, 3.1, 3.1, 3.1, 3.1]}, "next_atom_beyond_those_A": 4.45, "Voronoi_volume_A3": 15.7, "from_the_nearest_Mo_site_A": 0.0, "Bader_charge_e": -0.36}, "over_the_lowest_form_eV": {"r²SCAN": 0.0}}], "lowest_form_over_the_lowest_state_of_Cu_here_eV": {"r²SCAN": 0.0, "PBEsol": 0.0, "RPBE": 0.0}}, {"defect": "Cu in place of Mo, with one Mo vacancy", "searched": {"PET-MAD": {"starts": 25, "forms": 7, "paths": 16}, "r²SCAN": {"forms": 2, "paths": 2, "further_tops_looked_at": 1}}, "forms": [{"form": "A", "Cu": {"neighbours_A": {"Mo": [2.71, 2.71, 2.71, 2.76, 2.76, 2.76, 2.85, 3.02, 3.02, 3.02, 3.17, 3.17, 3.17]}, "next_atom_beyond_those_A": 4.34, "Voronoi_volume_A3": 17.2, "from_the_nearest_Mo_site_A": 0.11, "Bader_charge_e": -0.36}, "emptiest_Mo_site_before_it_was_emptied": {"neighbours_A": {"Mo": [2.73, 2.73, 2.73, 2.73, 2.73, 2.73, 2.73, 2.73, 3.15, 3.15, 3.15, 3.15, 3.15, 3.15]}, "next_atom_beyond_those_A": 4.46, "Voronoi_volume_A3": 15.6}, "nearest_atom_to_that_site_now_A": 2.61, "Cu_to_that_A": 2.61, "over_the_lowest_form_eV": {"r²SCAN": 0.0}}, {"form": "B", "Cu": {"neighbours_A": {"Mo": [2.73, 2.73, 2.73, 2.73, 2.74, 2.74, 2.74, 2.75, 3.09, 3.09, 3.09, 3.09, 3.11]}, "next_atom_beyond_those_A": 4.43, "Voronoi_volume_A3": 15.9, "from_the_nearest_Mo_site_A": 0.0, "Bader_charge_e": -0.45}, "emptiest_Mo_site_before_it_was_emptied": {"neighbours_A": {"Mo": [2.73, 2.73, 2.73, 2.73, 2.73, 2.73, 2.73, 2.73, 3.15, 3.15, 3.15, 3.15, 3.15, 3.15]}, "next_atom_beyond_those_A": 4.46, "Voronoi_volume_A3": 15.6}, "nearest_atom_to_that_site_now_A": 2.71, "Cu_to_that_A": 3.15, "over_the_lowest_form_eV": {"r²SCAN": 0.34}}], "lowest_form_over_the_lowest_state_of_Cu_here_eV": {"r²SCAN": 2.88, "PBEsol": 2.83, "RPBE": 2.59}, "main_hops": [{"hop": 1, "between_forms": ["A", "A"], "atoms_that_move_A": [["Cu", 2.5]], "Cu_at_the_top": {"neighbours_A": {"Mo": [2.63, 2.63, 2.63, 2.63, 2.63, 2.63]}, "next_atom_beyond_those_A": 3.38, "Voronoi_volume_A3": 19.0, "Bader_charge_e": -0.28}, "top_over_its_two_ends_eV": {"r²SCAN": [0.58, 0.58]}, "top_over_the_lowest_form_eV": {"r²SCAN": 0.58}}, {"hop": 2, "between_forms": ["A", "B"], "atoms_that_move_A": [["Mo", 2.65]], "Mo_at_the_top": {"neighbours_A": {"Mo": [2.6, 2.61, 2.71, 2.71, 2.71], "Cu": [2.65]}, "next_atom_beyond_those_A": 3.18, "Voronoi_volume_A3": 19.1, "Bader_charge_e": 0.17}, "top_over_its_two_ends_eV": {"r²SCAN": [1.35, 1.01]}, "top_over_the_lowest_form_eV": {"r²SCAN": 1.35}}], "lowest_route_in_any_direction": {"hops_in_a_repeat": 5, "repeat_A": 2.74, "highest_hop": 2, "migration_barrier_eV": {"r²SCAN": 1.35, "PBEsol": 1.23, "RPBE": 1.21}}}, {"defect": "Cu as an interstitial, or on a site beside an interstitial Mo atom", "searched": {"PET-MAD": {"starts": 68, "forms": 6, "paths": 140}, "r²SCAN": {"forms": 2, "paths": 15, "further_tops_looked_at": 6}}, "forms": [{"form": "A", "Cu": {"neighbours_A": {"Mo": [2.21, 2.22, 2.22, 2.22, 2.8, 2.82, 2.82, 2.83]}, "next_atom_beyond_those_A": 3.63, "Voronoi_volume_A3": 12.6, "from_the_nearest_Mo_site_A": 1.75, "Bader_charge_e": -0.69}, "over_the_lowest_form_eV": {"r²SCAN": 0.0}}], "lowest_form_over_the_lowest_state_of_Cu_here_eV": {"r²SCAN": 5.48, "PBEsol": 5.53, "RPBE": 5.32}, "main_hops": [{"hop": 1, "between_forms": ["A", "A"], "atoms_that_move_A": [["Cu", 4.04]], "Cu_at_the_top": {"neighbours_A": {"Mo": [2.17, 2.19, 2.23, 2.43, 2.43, 2.74]}, "next_atom_beyond_those_A": 3.13, "Voronoi_volume_A3": 12.7, "Bader_charge_e": -0.72}, "top_over_its_two_ends_eV": {"r²SCAN": [0.13, 0.13]}, "top_over_the_lowest_form_eV": {"r²SCAN": 0.13}}], "lowest_route_in_any_direction": {"hops_in_a_repeat": 2, "repeat_A": 6.3, "highest_hop": 1, "migration_barrier_eV": {"r²SCAN": 0.13, "PBEsol": 0.13, "RPBE": 0.13}}}], "at_the_boundary": [{"defect": "Cu on a site", "searched": {"PET-MAD": {"starts": 24, "forms": 8}, "r²SCAN": {"forms": 1}}, "forms": [{"form": "A", "Cu": {"height_A": 1.4, "neighbours_A": {"Mo": [2.53, 2.57, 2.57, 2.62, 2.62, 2.7, 2.7, 2.75, 3.07, 3.11, 3.13]}, "next_atom_beyond_those_A": 3.52, "Voronoi_volume_A3": 15.1, "from_the_nearest_Mo_site_A": 0.18, "Bader_charge_e": -0.54}, "over_the_lowest_form_eV": {"r²SCAN": 0.0}}], "lowest_form_over_the_lowest_state_of_Cu_here_eV": {"r²SCAN": 0.08, "PBEsol": 0.08, "RPBE": 0.0}}, {"defect": "Cu in place of Mo, with one Mo vacancy", "not_calculated": "The learned potential put this defect's forms, and any routes that it found, over 1 eV above another's."}, {"defect": "Cu as an interstitial, or on a site beside an interstitial Mo atom", "searched": {"PET-MAD": {"starts": 171, "forms": 31, "paths": 1584}, "r²SCAN": {"forms": 14, "paths": 14, "further_tops_looked_at": 30}}, "forms": [{"form": "A", "Cu": {"height_A": 0.0, "neighbours_A": {"Mo": [2.47, 2.47, 2.47, 2.47, 2.48, 2.48, 2.51, 2.51, 3.0]}, "next_atom_beyond_those_A": 3.91, "Voronoi_volume_A3": 12.7, "from_the_nearest_Mo_site_A": 2.28, "Bader_charge_e": -0.81}, "over_the_lowest_form_eV": {"r²SCAN": 0.0}}, {"form": "B", "Cu": {"height_A": 0.0, "neighbours_A": {"Mo": [2.39, 2.51, 2.51, 2.65, 2.73, 2.9, 2.91, 2.93, 2.94]}, "next_atom_beyond_those_A": 3.57, "Voronoi_volume_A3": 16.0, "from_the_nearest_Mo_site_A": 0.68, "Bader_charge_e": -0.54}, "Mo_atom_farthest_off_a_site": {"height_A": 0.0, "neighbours_A": {"Cu": [2.39], "Mo": [2.48, 2.5, 2.5, 2.72, 2.72, 2.94, 2.94]}, "next_atom_beyond_those_A": 3.32, "Voronoi_volume_A3": 15.3, "from_the_nearest_Mo_site_A": 1.71}, "Cu_to_that_A": 2.39, "host_atoms_well_off_their_sites": 1, "over_the_lowest_form_eV": {"r²SCAN": 1.39}}], "lowest_form_over_the_lowest_state_of_Cu_here_eV": {"r²SCAN": 0.0, "PBEsol": 0.0, "RPBE": 0.0}, "main_hops": [{"hop": 1, "between_forms": ["B", "B"], "atoms_that_move_A": [["Mo", 2.46], ["Cu", 1.02]], "Cu_at_the_top": {"height_A": 0.7, "neighbours_A": {"Mo": [2.23, 2.36, 2.38, 2.55, 2.82, 2.87, 2.87, 2.9, 2.91]}, "next_atom_beyond_those_A": 3.26, "Voronoi_volume_A3": 14.1, "Bader_charge_e": -0.62}, "top_over_its_two_ends_eV": {"r²SCAN": [1.07, 1.07]}, "top_over_the_lowest_form_eV": {"r²SCAN": 2.46}}, {"hop": 2, "between_forms": ["A", "B"], "atoms_that_move_A": [["Mo", 2.77], ["Mo", 2.75], ["Mo", 2.61], ["Mo", 2.55], ["Cu", 2.53]], "Cu_at_the_top": {"height_A": 0.4, "neighbours_A": {"Mo": [2.44, 2.46, 2.58, 2.62, 2.69, 2.72, 2.81, 2.87]}, "next_atom_beyond_those_A": 3.2, "Voronoi_volume_A3": 15.5, "Bader_charge_e": -0.53}, "top_over_its_two_ends_eV": {"r²SCAN": [3.81, 2.42]}, "top_over_the_lowest_form_eV": {"r²SCAN": 3.81}}], "lowest_route_along_[001]": {"hops_in_a_repeat": 2, "repeat_A": {"[001]": 3.15, "[1-50]": 0.0}, "highest_hop": 1, "migration_barrier_eV": {"r²SCAN": 2.46, "PBEsol": 2.49, "RPBE": 2.28}}, "lowest_route_along_[1-50]": {"hops_in_a_repeat": 8, "repeat_A": {"[001]": 1.58, "[1-50]": 8.03}, "highest_hop": 2, "migration_barrier_eV": {"r²SCAN": 3.81, "PBEsol": 3.6, "RPBE": 3.33}}}], "result": {"in the perfect crystal": {"carried_in_r²SCAN_by": "Cu in place of Mo, with one Mo vacancy", "activation_energy_eV": {"r²SCAN": 4.23, "PBEsol": 4.05, "RPBE": 3.81}}, "along [001]": {"carried_in_r²SCAN_by": "Cu as an interstitial, or on a site beside an interstitial Mo atom", "activation_energy_eV": {"r²SCAN": 2.46, "PBEsol": 2.49, "RPBE": 2.28}}, "along [1-50]": {"carried_in_r²SCAN_by": "Cu as an interstitial, or on a site beside an interstitial Mo atom", "activation_energy_eV": {"r²SCAN": 3.81, "PBEsol": 3.6, "RPBE": 3.33}}, "segregation_energy_eV_negative_if_bound": {"r²SCAN": -1.01, "PBEsol": -0.93, "RPBE": -0.78}, "easiest_top_over_the_lowest_state_in_the_perfect_crystal_eV": {"r²SCAN": 1.44, "PBEsol": 1.55, "RPBE": 1.5}, "easiest_direction_less_the_perfect_crystal_eV": {"r²SCAN": -1.77, "PBEsol": -1.57, "RPBE": -1.53}, "agreement": "The methods agree on the sign. In r²SCAN, PBEsol and RPBE the activation energy is lower along the boundary. They span 0.24 eV, or 14% of the largest.", "with_the_segregation_energy_counted": {"about": "That difference plus the segregation energy is the change in the activation energy of the flux of Cu, while it's dilute and in equilibrium with the perfect crystal. A strongly bound one soon fills its sites, and then gains less.", "easiest_direction_less_the_perfect_crystal_eV": {"r²SCAN": -2.79, "PBEsol": -2.5, "RPBE": -2.31}, "agreement": "The methods agree on the sign. In r²SCAN, PBEsol and RPBE that flux has a lower activation energy along the boundary. They span 0.48 eV, or 17% of the largest."}, "log10_rates": {"about": "The common logarithm of (kT/h) exp(−E/kT), per second, with that activation energy as E. The prefactor is assumed, and entropies and correlation are left out, so it may be off by a few powers of ten.", "at_100_C": {"easiest direction": {"r²SCAN": -20.3, "PBEsol": -20.7, "RPBE": -17.9, "spread": 2.8}, "perfect crystal": {"r²SCAN": -44.2, "PBEsol": -41.8, "RPBE": -38.6, "spread": 5.6}}, "at_400_C": {"easiest direction": {"r²SCAN": -5.3, "PBEsol": -5.5, "RPBE": -3.9, "spread": 1.6}, "perfect crystal": {"r²SCAN": -18.5, "PBEsol": -17.2, "RPBE": -15.4, "spread": 3.1}}}}, "structures": {"of": "Cu as an interstitial, or on a site beside an interstitial Mo atom, at the boundary, relaxed in r²SCAN", "cell_A": [[4.7262, 8.0329, 0.0], [-4.7262, 8.0329, 0.0], [0.0, 0.0, 26.3832]], "boundary_at_z_A": 13.19, "symbols": "Mo Mo Mo Mo Mo Mo Mo Mo Mo Mo Mo Mo Mo Mo Mo Mo Mo Mo Mo Mo Mo Mo Mo Mo Mo Mo Mo Mo Mo Mo Mo Mo Mo Mo Mo Mo Mo Mo Mo Mo Mo Mo Mo Mo Mo Mo Mo Mo Mo Mo Mo Mo Mo Mo Mo Mo Mo Mo Mo Mo Mo Mo Mo Mo Mo Mo Mo Mo Mo Mo Mo Mo Mo Mo Mo Mo Mo Mo Mo Mo Mo Mo Mo Mo Mo Mo Mo Mo Mo Mo Mo Mo Mo Mo Mo Mo Mo Mo Mo Mo Mo Mo Mo Mo Mo Mo Mo Mo Mo Mo Mo Mo Mo Mo Mo Mo Mo Mo Mo Mo Mo Mo Mo Mo Mo Mo Cu", "lowest_form_A": [[0.0, 6.82, 0.0], [1.58, 1.94, 0.0], [0.0, 3.78, 1.27], [0.0, 0.58, 1.61], [0.0, 0.58, 24.78], [0.0, 3.78, 25.11], [-1.58, 14.86, 0.0], [0.0, 9.97, 0.0], [-1.58, 11.81, 1.27], [-1.58, 8.61, 1.61], [-1.58, 8.61, 24.78], [-1.58, 11.81, 25.11], [1.58, 14.86, 0.0], [3.15, 9.97, 0.0], [1.58, 11.81, 1.27], [1.58, 8.61, 1.61], [1.58, 8.61, 24.78], [1.58, 11.81, 25.11], [1.58, 5.63, 2.18], [1.58, 2.46, 2.96], [0.0, 7.41, 3.44], [-0.0, 4.35, 4.15], [0.0, 1.22, 4.72], [1.58, 6.18, 5.31], [1.58, 3.09, 5.96], [1.58, 0.0, 6.57], [-0.0, 4.96, 7.18], [-0.0, 1.85, 7.79], [1.57, 6.81, 8.42], [1.58, 3.69, 8.97], [1.58, 0.62, 9.7], [-0.0, 5.58, 10.19], [-0.0, 2.41, 10.8], [1.57, 7.44, 11.58], [1.65, 4.31, 11.85], [1.65, 1.15, 13.2], [0.0, 6.04, 13.19], [1.66, 4.3, 14.53], [1.57, 7.44, 14.81], [0.0, 2.41, 15.58], [0.0, 5.58, 16.19], [1.59, 0.62, 16.68], [1.58, 3.69, 17.42], [1.58, 6.81, 17.96], [0.0, 1.85, 18.59], [0.0, 4.96, 19.21], [1.58, 0.0, 19.81], [1.58, 3.09, 20.42], [1.58, 6.18, 21.08], [0.0, 1.22, 21.67], [0.0, 4.35, 22.23], [0.0, 7.41, 22.94], [1.58, 2.46, 23.42], [1.58, 5.63, 24.2], [-0.0, 13.66, 2.18], [-0.0, 10.49, 2.97], [-1.58, 15.44, 3.44], [-1.58, 12.38, 4.15], [-1.58, 9.26, 4.72], [-0.0, 14.22, 5.31], [-0.0, 11.12, 5.97], [-0.0, 8.04, 6.57], [-1.58, 12.99, 7.17], [-1.58, 9.89, 7.83], [-0.0, 14.85, 8.42], [-0.0, 11.72, 9.0], [-0.0, 8.65, 9.72], [-1.56, 13.63, 10.18], [-1.57, 10.44, 10.97], [0.0, 15.51, 11.57], [-0.01, 12.29, 11.92], [-0.0, 9.23, 13.19], [-1.56, 14.13, 13.19], [0.01, 12.29, 14.46], [0.0, 15.51, 14.81], [-1.56, 10.44, 15.42], [-1.56, 13.62, 16.2], [0.0, 8.65, 16.66], [0.0, 11.72, 17.39], [0.0, 14.85, 17.96], [-1.57, 9.89, 18.55], [-1.57, 12.99, 19.21], [0.0, 8.04, 19.81], [0.0, 11.12, 20.41], [0.0, 14.22, 21.07], [-1.57, 9.26, 21.66], [-1.57, 12.38, 22.23], [-1.57, 15.44, 22.94], [0.0, 10.49, 23.42], [0.0, 13.66, 24.2], [3.15, 13.66, 2.18], [3.15, 10.49, 2.96], [1.58, 15.44, 3.44], [1.57, 12.38, 4.15], [1.57, 9.26, 4.72], [3.15, 14.22, 5.31], [3.15, 11.12, 5.96], [3.15, 8.04, 6.57], [1.57, 12.99, 7.18], [1.57, 9.89, 7.84], [3.15, 14.85, 8.42], [3.14, 11.73, 8.97], [3.14, 8.66, 9.7], [1.56, 13.63, 10.18], [1.56, 10.44, 10.97], [3.16, 15.48, 11.58], [3.07, 12.34, 11.85], [3.07, 9.19, 13.2], [1.56, 14.13, 13.19], [3.08, 12.34, 14.53], [3.16, 15.48, 14.81], [1.57, 10.44, 15.42], [1.56, 13.62, 16.2], [3.14, 8.66, 16.68], [3.15, 11.72, 17.42], [3.15, 14.85, 17.96], [1.58, 9.89, 18.55], [1.58, 12.99, 19.21], [3.15, 8.04, 19.81], [3.15, 11.12, 20.42], [3.15, 14.22, 21.08], [1.58, 9.26, 21.66], [1.58, 12.38, 22.23], [1.58, 15.44, 22.94], [3.15, 10.49, 23.42], [3.15, 13.66, 24.2], [0.0, 3.04, 13.19]], "top_of_the_easiest_route_A": [[0.0, 6.82, 0.0], [1.58, 1.94, 0.0], [0.0, 3.78, 1.27], [0.0, 0.58, 1.61], [0.0, 0.58, 24.78], [0.0, 3.78, 25.11], [-1.58, 14.86, 0.0], [0.0, 9.97, 0.0], [-1.58, 11.81, 1.27], [-1.58, 8.61, 1.61], [-1.58, 8.61, 24.78], [-1.58, 11.81, 25.11], [1.58, 14.86, 0.0], [3.15, 9.97, 0.0], [1.58, 11.81, 1.27], [1.58, 8.61, 1.61], [1.58, 8.61, 24.78], [1.58, 11.81, 25.11], [1.57, 5.62, 2.17], [1.57, 2.43, 2.96], [-0.0, 7.38, 3.43], [-0.0, 4.3, 4.15], [-0.0, 1.18, 4.72], [1.57, 6.13, 5.3], [1.57, 3.02, 5.96], [1.57, -0.07, 6.56], [-0.01, 4.87, 7.16], [-0.0, 1.77, 7.82], [1.57, 6.73, 8.4], [1.57, 3.59, 8.99], [1.57, 0.49, 9.66], [-0.0, 5.47, 10.16], [0.02, 2.3, 10.95], [1.57, 7.45, 11.57], [1.56, 4.29, 11.87], [1.61, 2.36, 13.6], [-0.0, 6.12, 13.17], [1.58, 4.56, 14.62], [1.58, 7.6, 14.77], [-0.02, 2.56, 15.6], [-0.03, 5.72, 16.23], [1.58, 0.72, 16.69], [1.58, 3.81, 17.46], [1.58, 6.91, 17.97], [0.0, 1.93, 18.6], [-0.0, 5.04, 19.23], [1.58, 0.07, 19.82], [1.58, 3.15, 20.44], [1.58, 6.24, 21.08], [0.0, 1.27, 21.68], [0.0, 4.39, 22.24], [0.0, 7.44, 22.95], [1.58, 2.48, 23.42], [1.58, 5.64, 24.21], [-0.0, 13.65, 2.17], [-0.0, 10.46, 2.96], [-1.58, 15.41, 3.43], [-1.58, 12.34, 4.14], [-1.58, 9.21, 4.72], [-0.0, 14.16, 5.29], [-0.01, 11.06, 5.97], [-0.01, 7.96, 6.56], [-1.58, 12.9, 7.16], [-1.59, 9.8, 7.82], [-0.01, 14.74, 8.37], [-0.01, 11.62, 9.0], [0.0, 8.57, 9.67], [-1.59, 13.5, 10.16], [-1.61, 10.33, 10.94], [-0.14, 15.26, 11.38], [-0.06, 12.15, 11.93], [-0.06, 9.28, 13.28], [-1.57, 14.15, 13.17], [-0.01, 12.38, 14.48], [0.03, 15.6, 14.76], [-1.53, 10.59, 15.61], [-1.53, 13.76, 16.23], [0.01, 8.74, 16.69], [0.02, 11.82, 17.42], [0.02, 14.94, 17.96], [-1.57, 9.96, 18.61], [-1.56, 13.07, 19.23], [0.01, 8.1, 19.82], [0.01, 11.18, 20.43], [0.01, 14.27, 21.08], [-1.57, 9.3, 21.68], [-1.57, 12.42, 22.24], [-1.57, 15.47, 22.95], [0.0, 10.52, 23.42], [0.0, 13.67, 24.21], [3.15, 13.65, 2.17], [3.15, 10.46, 2.96], [1.57, 15.41, 3.43], [1.57, 12.34, 4.15], [1.57, 9.21, 4.72], [3.15, 14.16, 5.29], [3.15, 11.06, 5.97], [3.14, 7.96, 6.56], [1.57, 12.91, 7.16], [1.57, 9.81, 7.82], [3.15, 14.74, 8.37], [3.15, 11.62, 9.0], [3.14, 8.57, 9.67], [1.57, 13.46, 10.18], [1.57, 10.35, 10.96], [3.28, 15.27, 11.4], [3.18, 12.16, 11.94], [3.22, 9.28, 13.29], [1.58, 14.02, 13.14], [3.18, 12.38, 14.48], [3.13, 15.61, 14.76], [1.59, 10.54, 15.43], [1.58, 13.7, 16.18], [3.16, 8.74, 16.69], [3.15, 11.82, 17.41], [3.15, 14.94, 17.96], [1.58, 9.96, 18.56], [1.58, 13.06, 19.21], [3.16, 8.1, 19.82], [3.16, 11.18, 20.43], [3.16, 14.27, 21.08], [1.58, 9.3, 21.66], [1.58, 12.43, 22.23], [1.58, 15.47, 22.95], [3.15, 10.52, 23.42], [3.15, 13.68, 24.21], [1.55, 0.42, 12.49]]}, "notes_on_the_results": {"doubts": ["For Cu as an interstitial, or on a site beside an interstitial Mo atom, at the boundary: at its highest point along [1-50] the two sides have sheared by 0.4 Å, which one defect couldn't do to a wide boundary, so that barrier may depend on the cell's width.", "For Cu as an interstitial, or on a site beside an interstitial Mo atom, at the boundary: its highest hop along [1-50] moves 5 atoms at once, by 13.2 Å in all, in a cell only 9.3 Å wide, so its barrier may depend on that width."]}, "run_times": ["search for forms and paths on the learned potential PET-MAD, 41 runs (126 to 129 atoms): 2 to 1,932 s each on 8 vCPUs (AMD EPYC, AMD EPYC 9755, Intel Xeon).", "search for forms and paths on the learned potential PET-MAD, 2 runs (125 to 127 atoms): 1,948 to 4,409 s each on 16 vCPUs (AMD EPYC).", "force constants on the learned potential PET-MAD, from which DFT's optimiser starts, 12 runs (126 to 127 atoms): 32 to 168 s each on 8 vCPUs (AMD EPYC, Intel Xeon).", "r²SCAN relaxations of forms, paths and saddles in the DFT code, 17 runs (126 to 127 atoms): 13 to 282 s each on one H100.", "r²SCAN single point, with a search for lower electronic states, in the DFT code, 12 runs (126 to 129 atoms): 35 to 66 s each on one H100.", "PBEsol stresses of the perfect crystal, for its lattice, in the DFT code (1 atoms): 5 s on 16 vCPUs (AMD EPYC).", "PBEsol single point, with a search for lower electronic states, in the DFT code, 10 runs (126 to 129 atoms): 22 to 38 s each on one H100.", "RPBE stresses of the perfect crystal, for its lattice, in the DFT code (1 atoms): 4 s on 16 vCPUs (AMD EPYC).", "RPBE single point, with a search for lower electronic states, in the DFT code, 10 runs (126 to 129 atoms): 14 to 32 s each on one H100.", "r²SCAN single point, with a search for lower electronic states, in the DFT code (126 atoms): 46 s on one H200.", "r²SCAN relaxations of forms, paths and saddles in the DFT code, 29 runs (127 to 129 atoms): 43 to 10,840 s each on 8 vCPUs (AMD EPYC, AMD EPYC 9755, Intel Xeon, Intel Xeon 6975P-C).", "r²SCAN single point, with a search for lower electronic states, in the DFT code (128 atoms): 265 s on 16 vCPUs (AMD EPYC).", "PBEsol single point, with a search for lower electronic states, in the DFT code (128 atoms): 26 s on one H200.", "RPBE single point, with a search for lower electronic states, in the DFT code (128 atoms): 15 s on one H200."]}